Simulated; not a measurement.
{"formula": "SrPdVO5", "space_group": "P-1", "property": "a calculation that gave no result", "of": {"calculation": "a fit to the energies of spin orders", "settings": {"transition": "Néel"}}, "method": {"name": "a fit to the energies of spin orders, for the crystal as relaxed in r²SCAN", "program": "The DFT code for the ground state"}, "notes": ["The remaining notes are on the crystal's structure and ground state.", "r²SCAN can choose the wrong magnetic order, or give one to a crystal that really has none."], "caution": "The crystal's structure or ground state is in some doubt; see the notes after the results.", "structure": {"cell": {"a": 5.821, "b": 6.175, "c": 7.053, "alpha": 107.26, "beta": 97.96, "gamma": 111.49}, "sites": [["Sr", "2i", 0.3467, 0.6828, 0.2273], ["Pd", "1a", 0, 0, 0], ["Pd", "1b", 0, 0, 0.5], ["V", "2i", 0.3308, 0.661, 0.7399], ["O", "2i", 0.0578, 0.9042, 0.2374], ["O", "2i", 0.0991, 0.6717, 0.865], ["O", "2i", 0.2588, 0.3626, 0.576], ["O", "2i", 0.3739, 0.8514, 0.6096], ["O", "2i", 0.391, 0.255, 0.0688]], "relaxed_in": "r²SCAN", "starting_structure": "a calculated one from the Alexandria database"}, "ground_state": {"method": "r²SCAN", "program": "dft", "energy_above_hull_meV_per_atom": 78, "magnetic_order": "antiferromagnetic"}, "notes_on_the_results": {"notes": ["The calculation in r²SCAN gave no ordering temperature. The couplings were to be fitted to the energies of collinear orders. 14 runs were made, in cells of up to 64 atoms, of which 3 are left out, for moments that changed their sizes or directions. The k-meshes have 24 to 60 points. That leaves too few to fix the couplings, so there are no values. Spins that turn over or change size with their order don't follow a Heisenberg model.", "The remaining notes are on the crystal's structure and ground state.", "The crystal's relaxation began in space group C2/c with 16 atoms in the primitive cell, and didn't keep that symmetry.", "Against the structure on which the magnetic orders were first compared, the lowest one's relaxation strains the crystal by up to 5.7% and shifts atoms by up to 0.29 Å.", "Without a U, the gap in r²SCAN of a compound with moments on an open d shell can be several times too narrow."]}, "run_times": {"this_calculation": ["r²SCAN single point, 14 runs (spin-polarised): from 40 s (64 atoms, 24 k-points) to 3.5 min (64 atoms, 36 k-points) on 16 vCPUs (AMD EPYC), summing to 22 min."]}}